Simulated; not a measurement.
{"formula": "Na2BeSe2", "space_group": "Ibam", "property": "lattice thermal conductivity", "of": {"temperature_K": 600}, "method": {"name": "the phonons' Boltzmann equation with three-phonon, four-phonon and isotope scattering, and wave-like tunnelling between branches, on forces from r²SCAN", "program": "The DFT code, phono3py 4.13 and FourPhonon 1.3, with our own scripts for the force constants", "known_error": "In our tests near 300 K, some in PBEsol, crystals that were too anharmonic for this method or had imaginary modes came out at 0.3 to 4 times the measured value."}, "notes": ["The crystal is taken as perfectly ordered, and any mixing of its elements on one kind of site, as in a solid solution, would usually lower the conductivity, and greatly if their masses differ widely.", "Wavevectors q are in the reciprocal axes of the conventional cell. After ≡ comes the shortest equivalent one.", "The remaining notes are on the crystal's structure and ground state.", "The gap in r²SCAN is typically 20 to 30% too narrow, by our tests."], "caution": "Some of these results are doubtful; see the notes after them.", "values": {"conductivity_W_per_m_K": null}, "structure": {"cell": {"a": 6.21, "b": 11.691, "c": 5.802}, "sites": [["Na", "8j", 0.1722, 0.3577, 0], ["Be", "4a", 0, 0, 0.25], ["Se", "8j", 0.1962, 0.1073, 0]], "relaxed_in": "r²SCAN", "starting_structure": "a calculated one, made by putting other elements into a structure from the Materials Project or the Crystallography Open Database and relaxing it with the learned potential PET-OMat"}, "ground_state": {"method": "r²SCAN", "program": "dft", "energy_above_hull_meV_per_atom": 0, "magnetic_order": "none"}, "notes_on_the_results": {"notes": ["The conductivity isn't settled, since in displacements as large as thermal motion's at 600 K the cubic forces are 33.7% of the harmonic ones, and we trust force constants of the lattice at rest only up to 30%. Its phonons' widths are on average 7.8% of their frequencies. The fitted force constants give no imaginary phonon.", "The solution itself came to 1.00 W/(m K), as a mean over directions. That and the figures below may be far off, and count as no values. In our tests, crystals that were too anharmonic mostly came out at 0.4 to 0.9 times their measured conductivities, but CuI at 4 times. The force constants were fitted to the forces in 128 randomly displaced supercells, with Born charges found by perturbation theory with r²SCAN.", "By direction, the solution came to 0.90 W/(m K) along a, 0.79 along b and 1.32 along c.", "The heat capacity is 1.92 MJ/(m³ K). In displacements as large as classical thermal motion's, the cubic forces are 34% of the harmonic ones. The strongest bonds set that figure, which says little of a loosely held atom. Over all the modes, most of which carry little heat, the phonons' widths are on average 7.8% of their frequencies, and would be 4.3% without four-phonon scattering. Four-phonon collisions make 20% of the scattering of those that carry the heat.", "Half of the heat is carried by phonons below 44 cm⁻¹, and nine tenths below 158, in a spectrum that reaches 515 and whose widest gap runs from 220 to 371. Half is carried by free paths of over 7.2 nm, in modes that hold 1.0% of the heat capacity. Half is carried by phonons that are faster than 2.2 km/s, and half by those that live longer than 2.8 ps. These medians follow whichever modes still carry the heat, so more scattering can raise them.", "By frequency, in steps of 50 cm⁻¹ from zero, the shares of the heat are 56, 26, 7, 2, 0, 0, 0, 1 and 6%, with 2% above 450. By branch, counted from the lowest at each wavevector, the first 6 carry 27, 25, 23, 5, 2 and 2%, and the other 24 together 17%.", "These are the 8 modes with the largest shares of the heat on this mesh of 990 wavevectors, each with its number of equivalent wavevectors, its frequency, speed and lifetime, and their joint share: branch 1 at q = (0, 1/5, 0), ×2, 12 cm⁻¹, 2.0 km/s, 72 ps, 2.8%; branch 2 at q = (0, 1/5, 0), ×2, 13 cm⁻¹, 2.2 km/s, 53 ps, 2.5%; branch 1 at q = (1/9, 0, 0), ×2, 14 cm⁻¹, 2.3 km/s, 45 ps, 2.3%; branch 1 at q = (0, 0, 1/11), ×2, 11 cm⁻¹, 2.1 km/s, 62 ps, 2.3%; branch 3 at q = (1/9, 1/5, 1/11), ×8, 40 cm⁻¹, 3.8 km/s, 5.5 ps, 2.3%; branch 1 at q = (1/9, 0, 1/11), ×4, 18 cm⁻¹, 2.3 km/s, 24 ps, 2.0%; branch 2 at q = (1/9, 1/5, 0), ×4, 19 cm⁻¹, 2.3 km/s, 21 ps, 1.9%; branch 1 at q = (0, 1/5, 1/11), ×4, 18 cm⁻¹, 2.3 km/s, 21 ps, 1.8%. The modes nearest Γ also stand for the longer waves that the mesh misses, so their shares, and those of the lowest frequencies, depend on the mesh. The four-phonon rates are sampled at random, so the lifetime and share of a mode that is scattered mostly that way can be far off.", "It would be 25% higher without four-phonon scattering, the same with one isotope of each element, and the same by relaxation times, which treat every collision as resisting the flow. Tunnelling between modes gives 22% of it, or 0.22 W/(m K), which is left out of the shares of the heat above. Our own correction for the longest sound waves, which phono3py's mesh samples poorly, gives 10% of the conductivity. In grains of 100 nm, whose walls scatter every phonon, it is 0.87 W/(m K), or 87% as much. That includes 0.22 W/(m K) of tunnelling, which was calculated again with the walls' scattering added to the modes' widths. Of the heat in those grains, tunnelling aside, half is carried below 51 cm⁻¹ and nine tenths below 208, and the lowest three branches carry 70%. With tunnelling, the conductivity within such a grain is 0.78 W/(m K) along a, 0.65 along b and 1.19 along c. Tunnelling isn't calculated again for the mean values without four-phonon scattering and with one isotope of each element, but is held at 0.22 W/(m K).", "By the fitted force constants, the lowest optical mode at Γ is 79 cm⁻¹, with 98% of its kinetic energy on Se; and the lowest mode of the waves that double the cell, at the zone-boundary point q = (0, 0, 1) ≡ (0, 1, 0), is 40 cm⁻¹, moving the atoms mostly along c, with 77% of its kinetic energy on Se and 18% on Na. Under 40 cm⁻¹ the fit can be off by tens of cm⁻¹, and can hide a weak instability. A mode can be low because its atoms are heavy, so these shares needn't show which atom is held most loosely.", "At 600 K its phonons are strongly damped. Heat then also shifts their frequencies, which is left out, and can change the value by a third or more.", "A separate calculation of its harmonic spectrum, by frozen waves, found no imaginary mode at its own wavevectors."]}, "run_times": {"this_property": ["Drawing of randomly displaced supercells: 1 s on 4 vCPUs (AMD EPYC).", "r²SCAN single point, 94 runs: from 5 s (50 atoms, 6 k-points) to 31 s (50 atoms, 16 k-points) on 16 vCPUs, summing to 22 min.", "r²SCAN single point, 38 runs: from 20 s (30 atoms, 9 k-points) to 49 s (40 atoms, 2×2×2 k-mesh) on 4 vCPUs (Intel Xeon), summing to 21 min.", "r²SCAN DFPT permittivity and Born charges with their ground state (10 atoms, 48 k-points, further k-points of its own for the field's response): 12 s on 16 vCPUs (Intel Xeon).", "phono3py and FourPhonon, phonon Boltzmann transport with three-phonon scattering and randomly sampled four-phonon processes, after a fit of force constants to given forces (10 atoms, 990 three-phonon q-points): 4.8 min on 16 vCPUs (Intel Xeon).", "Together these used 8.5 vCPU-hours."]}}